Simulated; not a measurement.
{"formula": "LaIn2S4", "space_group": "Cmcm", "property": "optical response and colour of a metal", "method": {"name": "r²SCAN", "program": "dft", "known_error": "In our tests on 21 metals, its reflectance near 633 nm missed the measured one by 4 percentage points in the median, but by 19 to 28 in copper, TiN and AuAl₂, and in an earlier test by 38 in VN."}, "notes": ["The spectrum is that of independent particles, without local fields or spin–orbit coupling. The free electrons' damping isn't calculated, but taken as 0.1 eV. The transitions between bands are smeared by 0.1 eV, and their lifetimes, which would smooth peaks and dips, are left out.", "A reflectance is a flat surface's at normal incidence, and the colour is that of its mirror reflection in daylight. They and ε are means over polarisations. The film is free-standing and has that mean ε, and the sunlight is AM1.5G. The sphere is far smaller than the wavelength, and a value for a range is a mean over photon energy. The dip is the lowest clear local minimum from 390 to 750 nm, and its place is only rough.", "r²SCAN misplaces the f levels of La, so the transitions from or to them are unreliable.", "The lowest plasmon is taken as the first energy at which ε₁ rises through zero with an ε₂ under 2, or under 5 if that zero is sharp. The strongest peak of energy loss can lie far higher. Over 8 eV ε₁ often grazes zero, so the plasmon can be many eV wide, and another zero could have counted. Its energy hasn't been tested against measurement."], "structure": {"cell": {"a": 3.962, "b": 12.697, "c": 12.954}, "sites": [["La", "4c", 0, 0.1126, 0.25], ["In", "8f", 0, 0.3692, 0.0634], ["S", "4a", 0, 0, 0], ["S", "4c", 0, 0.4471, 0.25], ["S", "8f", 0, 0.2772, 0.6174]], "relaxed_in": "r²SCAN", "starting_structure": "a calculated one from the Alexandria database"}, "values": {"unscreened_plasma_energy_of_free_electrons_eV": 2.82, "least_unscreened_plasma_energy_over_polarisations_eV": 0.86, "polarisation_of_plasmon_and_onset": "along c", "lowest_plasmon_eV": 15.27, "interband_onset_eV": null, "reflectance_percent": {"450 nm": 26, "550 nm": 18, "633 nm": 17, "650 nm": 17}, "permittivity_at_633_nm": {"ε1": 4.4, "ε2": 2.5}, "dip_in_reflectance": {"wavelength_nm": 610, "reflectance_percent": 16}, "interband_ε2": {"0.5 eV": 7.6, "0.75 eV": 6.1, "1 eV": 5.4, "1.25 eV": 4.0, "1.5 eV": 3.3, "2 eV": 2.2, "3 eV": 3.5, "5 eV": 10}, "colour_CIELAB": {"L*": 50, "a*": 0, "b*": -13, "C*": 13}, "sunlight_absorbed_by_an_opaque_piece_percent": 70, "daylight_through_a_10_nm_film_percent": 79, "width_of_hyperbolic_range_eV": 0.71, "absorption_of_a_small_sphere_in_water_um2_per_um3": {"400 to 700 nm": 4.9, "700 to 1350 nm": 13}, "mean_interband_ε2_from_800_to_2500_nm": 5.1}, "ground_state": {"method": "r²SCAN", "program": "dft", "energy_above_hull_meV_per_atom": 83, "magnetic_order": "none"}, "notes_on_the_results": {"notes": ["The free electrons' plasma energy is 2.82 eV (3.2 along a, 0.9 along b and 3.6 along c). The plasmon is given for light polarised along c, where the crystal conducts best. That polarisation's ε₁ first rises through zero at 1.34 eV, but with an ε₂ of 2.8 that is too damped to count as a plasmon. With such a loss a zero counts only if its width is under a fifth of its energy, and this one's width is 0.32 eV. The lowest zero that is sharp, or has little loss, is the plasmon at 15.27 eV. By axis, the lowest plasmons are: 1.22 eV along a, none under 8 eV (a zero at 0.19 eV is too damped) along b and none under 8 eV (a zero at 1.34 eV is too damped) along c.", "Up to 8 eV, the mean ε₂ of the transitions between bands has local peaks of 7.8 at 0.5 eV, 11 at 5.1 eV and 11 at 5.8 eV. For light polarised along c, the ε₂ of the transitions between bands is already over 1 at 0.3 eV, the lowest energy that is looked at, so no onset is given. But it falls under 1 higher up. Counting only energies below 5 eV, it stays there longest from 2.12 eV, and that stretch ends at 2.46 eV. A clear window, in which it stays under 1 just above the plasmon, is looked for only where the plasmon lies under 5 eV.", "At 633 nm, by axis, ε is 5.1 + 1.7i along a, 5.0 + 4.1i along b and 3.2 + 1.7i along c. Depending on the polarisation, it reflects 16% along a, 22% along b and 11% along c, a contrast of 11 points.", "Between 0.5 and 5 eV, a small sphere of it in water absorbs with its most prominent peak at 1.08 eV, where its cross-section for each volume is 22 μm² per μm³ and ε is −2.4 + 2.6i for the polarisation that absorbs most. By 5 eV that cross-section has risen further, to 33. The sphere's plasmon needs ε₁ near −3.5 and a small ε₂.", "From 0.3 eV, the lowest energy that is looked at, to 1.01 eV the crystal is hyperbolic: ε₁ is negative for one polarisation and positive for another, and in both larger in size than ε₂. The loss matters least at 0.39 eV, where ε is −49 + 30i along a, 12 + 5.3i along b and −67 + 25i along c. Its upper end is set by the positive ε₁, and just beyond it ε is 9.4 + 9.5i along b."]}, "run_times": {"this_property": ["r²SCAN single point with independent-particle optics (14 atoms, 192 k-points, 177 bands, k·p interpolation between the k-points): 3.5 min on 4 vCPUs (AMD EPYC)."]}}